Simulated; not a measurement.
{"formula": "C11H9CeN2O7", "space_group": "P-1", "property": "refractive index and optical absorption", "method": {"name": "r²SCAN+rVV10 by independent particles, moved to HSE06's gap, without excitons, local fields, phonons or spin–orbit coupling", "program": "dft", "known_error": "We have no test on magnets, and in our tests on 54 other crystals with direct gaps over 1.2 eV, it missed the refractive index measured below the gap by 3% on average."}, "notes": ["Spin–orbit coupling, which is left out, splits a partly filled f shell, and may change the gap and this spectrum markedly.", "The onsets share the error of HSE06's gap. We have no test on such magnets, and in our tests on 44 magnetic insulators of 3d metals HSE06 missed the measured gap by 0.7 eV on average.", "Coordinates of k are in the reciprocal axes of the conventional cell.", "The remaining notes are on the crystal's structure and ground state.", "r²SCAN leaves the 4f electron of trivalent Ce at the Fermi level, which can make an insulator a metal. A partly filled 4f shell has several states in r²SCAN, and a calculation can end in one that is up to 0.1 eV per atom above the lowest.", "r²SCAN+rVV10 can choose the wrong magnetic order, or give one to a crystal that really has none."], "caution": "Some of these results are doubtful; see the notes after them.", "structure": {"cell": {"a": 7.449, "b": 8.798, "c": 9.684, "alpha": 86.08, "beta": 86.81, "gamma": 85.96}, "sites": [["N", "2i", 0.1231, 0.3015, 0.2157], ["N", "2i", 0.1403, 0.7543, 0.8597], ["H", "2i", 0.091, 0.7669, 0.6443], ["H", "2i", 0.204, 0.7157, 0.1512], ["H", "2i", 0.2759, 0.7753, 0.8512], ["H", "2i", 0.2865, 0.7228, 0.4554], ["H", "2i", 0.3327, 0.1106, 0.7284], ["H", "2i", 0.3918, 0.4007, 0.0143], ["H", "2i", 0.3698, 0.8858, 0.4456], ["H", "2i", 0.3756, 0.0377, 0.8998], ["H", "2i", 0.4663, 0.8499, 0.1989], ["Ce", "2i", 0.3491, 0.3588, 0.3978], ["C", "2i", 0.017, 0.3469, 0.6425], ["C", "2i", 0.0369, 0.7128, 0.9758], ["C", "2i", 0.0397, 0.7429, 0.7494], ["C", "2i", 0.0638, 0.3497, 0.791], ["C", "2i", 0.073, 0.6966, 0.1151], ["C", "2i", 0.1298, 0.3208, 0.0724], ["C", "2i", 0.2334, 0.3834, 0.838], ["C", "2i", 0.2649, 0.37, 0.9791], ["C", "2i", 0.3834, 0.4434, 0.7465], ["C", "2i", 0.4375, 0.063, 0.797], ["C", "2i", 0.475, 0.0773, 0.2637], ["O", "2i", 0.1215, 0.2717, 0.5612], ["O", "2i", 0.1342, 0.5922, 0.3915], ["O", "2i", 0.3595, 0.4867, 0.619], ["O", "2i", 0.3691, 0.066, 0.3701], ["O", "2i", 0.3821, 0.78, 0.4875], ["O", "2i", 0.4671, 0.5423, 0.2035], ["O", "2i", 0.4872, 0.7923, 0.79]], "relaxed_in": "r²SCAN+rVV10", "starting_structure": "a measured one from the Crystallography Open Database"}, "values": {"refractive_index_at_long_wavelengths": 1.68, "electronic_permittivity": 2.82, "refractive_index_at_589_nm": 1.71, "refractive_index_at_589_nm_by_polarisation": {"at 17° from b": 1.54, "at 32° from a": 1.72, "at 35° from c": 1.85}, "birefringence_at_long_wavelengths": 0.284, "birefringence_at_589_nm": 0.313, "abbe_number": 33, "onset_of_direct_absorption_at_1_per_μm_eV": 3.25, "onset_above_band_gap_eV": 0.0, "onset_of_direct_absorption_at_10_per_μm_eV": 5.9, "direct_absorption_at_589_nm_per_μm": 0, "efficiency_of_an_ideal_solar_cell_0.5_μm_thick_by_direct_absorption_percent": 1.8}, "ground_state": {"method": "r²SCAN+rVV10", "program": "dft", "energy_above_hull_meV_per_atom": 151, "magnetic_order": "ferromagnetic", "kind_of_order_is_decided_in_this_method": false}, "notes_on_the_results": {"notes": ["Every transition is moved up by 2.35 eV, which makes the least direct gap 3.25 eV, as in HSE06. That is also its band gap.", "The transition across r²SCAN+rVV10's least direct gap, at the zone-boundary point k = (0.5, 0.5, 0), is forbidden or nearly so: its Kane energy 2|p|²/m is under 0.01 eV. No transition at that point up to 3.0 eV higher has a mean Kane energy of 1 eV.", "Some polarisation reaches 1 per μm at 3.25 eV, but from 3.88 to 5.04 eV none does, and only at 6.03 eV do they all. The first polarisation lies at 51° from a and the last at 21° from b, 74° apart. In between, the strongest absorption falls back to 0.00 per μm, at 4.50 eV.", "Up to 10 eV, the mean ε₂, smoothed by 0.1 eV, has peaks of 5.7 at 6.5 eV, 1.4 at 7.9 eV and 2.1 at 9.2 eV.", "The shift exceeds the gap that it corrects, so the strength of the absorption near the edge is uncertain. Where that absorption is strong, the index is uncertain too, even at long wavelengths. In a magnet one shift for all transitions is crude, and those within an ion's own shell, which colour many such crystals, are missing. Local fields would lower the index and the absorption most for light polarised perpendicular to its layers. In our tests on four layered semiconductors, that index less the one within the layers was 0.2 to 0.6 too high, so a large birefringence may be half the real one, and a small one many times too small or of the wrong sign. r²SCAN+rVV10 misplaces the f levels of Ce, so the transitions from or to them are unreliable.", "A weaker band lies below the main absorption, and the onset at 1 per μm may be either's.", "The remaining notes are on the crystal's structure and ground state.", "The magnetic order is undecided, since the lowest states are too close to rank with confidence.", "The gap depends on the order: in r²SCAN+rVV10 and on the same k-points, another state, with opposed spins and no net moment, has a gap that is 0.06 eV wider.", "Beside the open 4f shell of trivalent Ce, the gap in r²SCAN+rVV10 usually opens at the 4f levels, and one of this size was typically a third of HSE06's in our tests."]}, "run_times": {"this_property": ["HSE06 single point with band energies (60 atoms, 12 k-points, bands at 7 k-points, spin-polarised): 24 min on 32 vCPUs (AMD EPYC).", "r²SCAN+rVV10 single point with independent-particle optics (60 atoms, 72 k-points, 174 empty bands, k·p interpolation between the k-points, spin-polarised): 15 min on 32 vCPUs (AMD EPYC).", "r²SCAN+rVV10 single point with independent-particle optics (60 atoms, 72 k-points, 1 k-point for the optics, 97 empty bands, spin-polarised): 9.6 min on 16 vCPUs (AMD EPYC).", "Together these used 24 vCPU-hours."]}}